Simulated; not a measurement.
{"formula": "CaIrO3", "space_group": "Cmcm", "property": "dilute substitutional solute", "of": {"solute": "Al"}, "method": {"name": "r²SCAN supercell, relaxed in a fixed cell and corrected for its strain", "program": "dft", "known_error": "In pure non-magnetic metals, plain r²SCAN missed 22 measured heats of solution by 0.13 eV on average and up to 0.5, 32 changes of volume by 0.6 Å³ and up to 3.8, with transition metals' the worst, and 18 bindings with a vacancy by 0.07 eV and up to 0.2, and all three heats at saturation were 0.3 to 0.7 eV too high; no compound was checked; no magnet was checked in this functional."}, "notes": ["One atom of Al took the place of one of Ir or Ca or O in an antiferromagnetic supercell of 100 atoms that repeats every 9.3 Å, and the atoms were relaxed in the fixed cell. Each of seven unlike sites was calculated.", "An element's sites are numbered in the order in which the structure lists them.", "The values leave out spin–orbit coupling.", "The remaining notes are on the crystal's structure and ground state.", "Without a U, r²SCAN can turn an insulating oxide or halide with moments into a metal.", "The magnetic orders were compared without spin–orbit coupling, which is strong on Ir, and can change which is lowest.", "r²SCAN can give a metal moments that are too large, or that the real one lacks, and can choose the wrong order."], "caution": "The crystal's structure or ground state is in some doubt; see the notes after the results.", "values": {"replaces": "Ir", "heat_of_solution_from_its_element_eV": -5.64, "chemical_potential_of_the_replaced_atom_for_that_heat_from_its_element_eV": -0.12, "heat_of_solution_at_saturation_eV": 0.63, "change_of_volume_Å3_per_solute_atom": -5.5}, "structure": {"cell": {"a": 3.17, "b": 9.778, "c": 7.288}, "sites": [["Ca", "4c", 0, 0.2483, 0.25], ["Ir", "4a", 0, 0, 0], ["O", "4c", 0, 0.9217, 0.25], ["O", "8f", 0, 0.3745, 0.5506]], "relaxed_in": "r²SCAN", "starting_structure": "a measured one from the Crystallography Open Database"}, "ground_state": {"method": "r²SCAN", "program": "dft", "energy_above_hull_meV_per_atom": 0, "magnetic_order": "antiferromagnetic", "kind_of_order_is_decided_in_this_method": false}, "notes_on_the_results": {"notes": ["Its heat of solution on Ir is −5.64 eV, counted from fcc Al (space group Fm-3m), so dissolving it gives off heat. That is for the growth of the host that favours the solute most, with a chemical potential, counted from the element at 0 K, of −0.12 eV for Ir, in equilibrium with solid IrO₂ from the Materials Project and solid Ca₅Ir₃O₁₂ from OQMD. The heat would be −3.37 eV on Ca, −3.25 eV on Ca, 0.41 eV on O1, 0.50 eV on O1, 2.49 eV on O2 and 2.55 eV on O2, in the growth that favours each. So those differences needn't be site preferences. The Al prefers the site of Ir to that of Ca by 2.27 eV where the host is grown poorest in Ir or Ca or O. At saturation the heat on Ir is 0.63 eV, with chemical potentials, counted from the elements at 0 K, of −6.27 eV for Al and −0.12 eV for Ir, in equilibrium with solid IrO₂ from the Materials Project, solid Ca₅Ir₃O₁₂ from OQMD and solid CaAl₂O₄ from the Materials Project. That heat depends on how stable solid Ca₅Ir₃O₁₂ really is, for which only a predicted structure was used. The higher the heat at saturation, the less dissolves.", "With the Al on Ir, relaxing moves the nearest atoms: 6 O by 0.07 Å inwards on average. The Al stays on the site, and as nearest neighbours has 6 O at 1.92 to 1.96 Å. By the cell's stress and the host's bulk modulus, each atom of Al would shrink the crystal by 5.5 Å³, or 48% of a mean atom's volume. For the fixed cell's strain, 0.01 eV has been taken off its energy there. The Al itself has next to no moment. The cell has a net moment of 0.99 μB.", "On Ca the Al would change the volume by −0.9 Å³, ends 0.79 Å off the site, and has 4 O at 1.77 to 1.95 Å. On Ca it would change the volume by −1.0 Å³, ends 0.78 Å off the site, and has 4 O at 1.78 to 1.95 Å. On O1 it would change the volume by +9.2 Å³, ends 1.73 Å off the site, and has 3 O at 1.78 to 1.81 Å. On O1 it would change the volume by +9.2 Å³, ends 1.74 Å off the site, and has 3 O at 1.78 to 1.81 Å.", "No site between the atoms was calculated. Each cell was relaxed again after the Al had been pushed 0.3 Å off its place, so that no symmetry could hold it. That lowered the cell's energy by 3.64 eV for the lone Al on O1 and 3.57 eV for the lone Al on O1, and the results above are for those forms. A lower form may still have been missed. Zero-point motion and the entropy of vibrations are left out.", "The remaining notes are on the crystal's structure and ground state.", "Learned potentials relaxed some other structures of this formula and put them higher, and DFT didn't calculate them, so one may still be lower.", "The magnetic order is undecided, since the lowest states are too close to rank with confidence.", "Spin–orbit coupling takes the ground state's density of states at the Fermi level from 0.24 to 0.34 per eV per atom."]}, "run_times": {"this_property": ["Choice of a supercell: 2 s on 16 vCPUs (AMD EPYC).", "r²SCAN single point (20 atoms, 720 k-points, spin-polarised): 2.5 min on 16 vCPUs (AMD EPYC).", "r²SCAN single point, 9 runs (spin-polarised): from 2.4 min (20 atoms, 720 k-points) to 9.6 min (100 atoms, 144 k-points) on 16 vCPUs (AMD EPYC), summing to 60 min.", "r²SCAN single point, 2 runs (100 atoms, 144 k-points, spin-polarised): 7.3 to 8.5 min each on 32 vCPUs (AMD EPYC).", "r²SCAN relaxation in a fixed cell, 23 runs (100 atoms, 18 k-points, spin-polarised): from 81 s (5 steps) to 7.7 min (12 steps) on 16 vCPUs, summing to 82 min.", "Together these used 47 vCPU-hours.", "Its runs, timed or not, include those on the perfect crystal, but not any shared ones behind its elements' energies and its competing phases."]}}